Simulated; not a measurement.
{"formula": "Sr2NiPtZn6", "space_group": "Fm-3m", "property": "orbital make-up of the electronic states", "method": {"name": "r²SCAN, with Löwdin's projections of the states", "program": "our DFT code", "known_error": "In our tests on 61 crystals, our DFT code and VASP agreed within 0.05 eV on a centre and 1 point on a share nine times in ten, but another choice of orbitals often changes a share by 10 to 60% of itself, and typically moves a centre by 0.1 eV, or by 0.3 for an early metal's d and 0.7 for a metal's p."}, "notes": ["Our DFT code projects the states on free atoms' orbitals, made orthogonal by Löwdin's method, and our own script averages over energy, so counts and shares are approximate.", "A shell's centre is the mean energy of the middle 80% of its filled states, over all its element's atoms, and its marks are the means around their 10% and 90% points. Its count includes its share of the bonds, so a formally empty shell has one too.", "In our tests against measurement (in arXiv:1505.05245 and arXiv:2007.11150), r²SCAN put the d states of Zn and Cd 1.6 to 3.2 eV too high.", "Energies are from the Fermi level, and states are counted down to −12 eV, or −17 for Zn 3d. A shell may have gaps between its marks, so its centre is a mean and needn't be a level. Weight in a distant band can pull a mark far out, and the centre too.", "Densities of states are of both spins, and are converged to about 5%, except beside narrow peaks and in dips. Those at the Fermi level are averaged over about 0.1 eV, so beside a steep edge they take in its tail.", "The empty d shell of Sr is projected on for the shares, and not for the counts.", "The d shell of Sr is wide enough to take in part of the neighbours' states, so its weight at the Fermi level can be too high.", "These states are calculated without spin–orbit coupling, which would split Pt 5d."], "caution": "Some of these results are doubtful; see the notes after them.", "structure": {"cell": {"a": 9.44}, "sites": [["Sr", "8c", 0.25, 0.25, 0.25], ["Ni", "4a", 0, 0, 0], ["Pt", "4b", 0.5, 0.5, 0.5], ["Zn", "24e", 0.2411, 0, 0]], "relaxed_in": "r²SCAN", "starting_structure": "a calculated one from the Alexandria database"}, "values": {"filled_shells": {"Ni 3d": {"electrons_per_atom": 9.1, "centre_eV": -2.32, "lower_mark_eV": -3.3, "upper_mark_eV": -1.6}, "Pt 5d": {"electrons_per_atom": 9.4, "centre_eV": -3.76, "lower_mark_eV": -5.8, "upper_mark_eV": -2.7}, "Zn 3d": {"electrons_per_atom": 10.0, "centre_eV": -7.35, "lower_mark_eV": -7.7, "upper_mark_eV": -7.1}}, "states_at_the_fermi_level_per_eV_per_atom": 0.31, "mean_states_per_eV_per_atom_in_ranges_from_the_fermi_level": {"−1.5 to 0 eV": 0.33, "−0.3 to 0 eV": 0.28, "0 to 0.3 eV": 0.36, "0 to 1.5 eV": 0.43}, "shares_at_the_fermi_level_percent": {"Sr 4d": 40, "Ni 3d": 10, "Pt 5d": 6, "Zn 3d": 1, "the rest": 43}, "states_at_the_fermi_level_per_eV_per_atom_of_its_element": {"Sr 4d": 0.62, "Ni 3d": 0.31, "Pt 5d": 0.2, "Zn 3d": 0.003}}, "ground_state": {"method": "r²SCAN", "program": "our DFT code", "energy_above_hull_meV_per_atom": 79, "magnetic_order": "none"}, "notes_on_the_results": {"notes": ["Within 1.5 eV of the Fermi level the density of states, per eV and atom and averaged over about 0.1 eV, is highest (0.71) at +0.60 eV. It stays above half of that from +0.12 to +0.88 eV. Within 1.5 eV of the Fermi level it is lowest (0.27) at −0.10 eV.", "The rest of the states lies in shells that aren't named, such as most elements' outer s, or in no orbital, as between the atoms. At the Fermi level it is so large that the named shells are a poor description. Most metals' empty p shells aren't projected on, so their neighbours' counts and shares take in part of that weight."]}, "run_times": {"this_property": ["Our DFT code, r²SCAN single point with density of states, 2 runs (10 atoms, 7×7×7 k-mesh, 12×12×12 k-mesh for the density of states): 27 to 41 s each on 4 vCPUs.", "Of these, the runs added for the analysis of the shells (methods run: r²SCAN) used 1.8 vCPU-minutes.", "Of these, the runs added for the analysis of the Fermi level (methods run: r²SCAN) used 2.7 vCPU-minutes.", "A calculation may also rest on runs that weren't added for it."]}}